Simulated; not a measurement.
{"formula": "BaSrMgSi2O7", "space_group": "P2_1", "property": "band gap", "method": {"name": "HSE06, without phonons or spin–orbit coupling, but for the values that name the coupling", "program": "dft"}, "notes": ["Coordinates of k are in the reciprocal axes of the conventional cell."], "structure": {"cell": {"a": 5.275, "b": 8.122, "c": 8.126, "beta": 90.91}, "sites": [["Ba", "2a", 0.0131, 0, 0.0881], ["Sr", "2a", 0.0042, 0.6662, 0.4162], ["Mg", "2a", 0.4979, 0.8335, 0.747], ["Si", "2a", 0.4446, 0.4708, 0.6016], ["Si", "2a", 0.4562, 0.1952, 0.8767], ["O", "2a", 0.2397, 0.6911, 0.1273], ["O", "2a", 0.2513, 0.9727, 0.4045], ["O", "2a", 0.2953, 0.4111, 0.4347], ["O", "2a", 0.3109, 0.0274, 0.8189], ["O", "2a", 0.3122, 0.642, 0.6613], ["O", "2a", 0.3357, 0.2551, 0.0503], ["O", "2a", 0.3492, 0.3333, 0.7404]], "relaxed_in": "r²SCAN", "starting_structure": "a calculated one from the Materials Project"}, "values": {"band_gap_eV": 6.3, "gap_type": "indirect", "valence_top_at": "zone-boundary point k = (0.5, 0, −0.5)", "conduction_bottom_at": "Γ", "least_direct_gap_eV": 6.43, "least_direct_gap_at": "Γ", "band_gap_with_spin_orbit_eV": 6.3}, "ground_state": {"method": "r²SCAN", "program": "dft", "energy_above_hull_meV_per_atom": 1, "band_gap_eV": 5.24, "magnetic_order": "none"}, "notes_on_the_results": {"notes": ["Spin–orbit coupling doesn't change the gap in r²SCAN on this structure, and so is taken not to change HSE06's."], "on_the_method": {"known_error": "In our tests on 19 crystals other than halides to which it gave over 6 eV, HSE06 missed the measured gap, mostly an edge of absorption, by 0.65 eV on average, and was usually too narrow."}}, "run_times": {"this_property": ["HSE06 single point with band energies (24 atoms, 16 k-points, bands at 4 k-points): 29 s on 16 vCPUs (AMD EPYC).", "r²SCAN+SOC single point with band energies (24 atoms, 24 k-points, with a search for the band edges over many further k-points): 1.8 min on 16 vCPUs (AMD EPYC).", "Together these used 36 vCPU-minutes.", "Of these, the runs added for a study of the band edges with spin–orbit coupling (methods run: r²SCAN+SOC) used 29 vCPU-minutes.", "A calculation may also rest on runs that weren't added for it."]}}